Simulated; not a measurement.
{"formula": "NaZnAsSe3", "space_group": "P2_1/m", "property": "refractive index and optical absorption", "method": {"name": "r²SCAN+rVV10 by independent particles, moved to HSE06's gap, without excitons, local fields, phonons or spin–orbit coupling", "program": "dft", "known_error": "In our tests on 54 crystals with direct gaps over 1.2 eV, it missed the refractive index measured below the gap by 3% on average, while Abbe numbers were about a quarter too high, and absorption near the edge was often only half the measured."}, "notes": ["The onsets share the error of HSE06's gap. In our tests on 150 semiconductors to which it gave 1 to 4 eV, HSE06 missed the measured gap by 0.3 eV on average, and was up to about 1 eV too narrow in ionic ones.", "Coordinates of k are in the reciprocal axes of the conventional cell.", "The remaining notes are on the crystal's structure and ground state.", "The gap in r²SCAN+rVV10 is typically 20 to 30% too narrow, by our tests."], "caution": "Some of these results are doubtful; see the notes after them.", "values": {"refractive_index_at_long_wavelengths": 3.02, "electronic_permittivity": 9.15, "refractive_index_at_589_nm": 3.84, "refractive_index_at_589_nm_by_polarisation": {"along c": 2.96, "perpendicular to the bc plane": 3.89, "along b": 4.52}, "birefringence_at_long_wavelengths": 0.658, "birefringence_at_589_nm": 1.56, "abbe_number": null, "onset_of_direct_absorption_at_1_per_μm_eV": 2.01, "onset_above_band_gap_eV": 0.28, "onset_of_direct_absorption_at_10_per_μm_eV": 2.3, "direct_absorption_at_589_nm_per_μm": 2.3, "efficiency_of_an_ideal_solar_cell_0.5_μm_thick_by_direct_absorption_percent": 18.6}, "structure": {"cell": {"a": 8.356, "b": 3.906, "c": 9.071, "beta": 102.25}, "sites": [["Na", "2e", 0.1935, 0.25, 0.2378], ["Zn", "2e", 0.0912, 0.25, 0.605], ["As", "2e", 0.6645, 0.25, 0.1196], ["Se", "2e", 0.1188, 0.25, 0.8794], ["Se", "2e", 0.5686, 0.25, 0.8499], ["Se", "2e", 0.7851, 0.25, 0.4919]], "relaxed_in": "r²SCAN+rVV10", "starting_structure": "a calculated one from the Alexandria database"}, "ground_state": {"method": "r²SCAN+rVV10", "program": "dft", "energy_above_hull_meV_per_atom": 76, "magnetic_order": "none"}, "notes_on_the_results": {"notes": ["Every transition is moved up by 0.37 eV, which makes the least direct gap 1.98 eV, as in HSE06. The band gap in HSE06 is 1.73 eV, and without phonons nothing is absorbed between the two.", "The transition across r²SCAN+rVV10's least direct gap, at the zone-boundary point k = (0.5, 0, 0), is allowed: its Kane energy 2|p|²/m is 1.50 eV, as a mean over polarisations.", "Some polarisation reaches 1 per μm at 1.98 eV, and at 2.33 eV all of them do, a spread of 0.35 eV. The first polarisation lies perpendicular to the bc plane and the last along c, 90° apart.", "Up to 9 eV, the mean ε₂, smoothed by 0.1 eV, has peaks of 9.0 at 2.5 eV, 14 at 3.5 eV and 7.1 at 6.9 eV.", "Light of 589 nm lies above the direct gap, so the index there is the real part of a complex one, which we haven't tested and which can change fast with the wavelength. The mean index rises by 0.0610 from 656 to 486 nm, for an Abbe number of 46.7, which doesn't count, since the crystal absorbs at or near those wavelengths.", "Sunlight (AM1.5G) offers 21.7 mA/cm² above the band gap of 1.73 eV, of which a film 500 nm thick on a mirror, with no reflection at its front, absorbs 14.2 by direct transitions. With only the radiative loss of a perfect absorber with that gap, a film's efficiency would be 18.6%."]}, "run_times": {"this_property": ["HSE06 single point with band energies (12 atoms, 70 k-points, bands at 5 k-points): 55 s on 16 vCPUs (Intel Xeon).", "r²SCAN+rVV10 single point with independent-particle optics (12 atoms, 60 k-points, 30-point k-mesh for the optics, 138 bands, k·p interpolation between the k-points): 67 s on 4 vCPUs (Intel Xeon).", "r²SCAN+rVV10 single point with independent-particle optics (12 atoms, 60 k-points, 1 k-point for the optics, 21 empty bands): 38 s on 4 vCPUs (Intel Xeon).", "Together these used 22 vCPU-minutes."]}}